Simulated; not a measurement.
{"material": "amorphous SiO₂/largely crystalline HfO₂ with an oxide layer of 75% Pb and 25% Ce", "family": "dipole layers between amorphous silica and largely crystalline hafnia", "design": {"dopant": "Pb", "codopant": "Ce", "share": 25}, "added_cations_1e14_per_cm2": {"Ce": 1.81, "Pb": 5.44}, "method": "Learned potentials made this structure. NEP89 quenched the two films, and PET-MAD relaxed them, and then, with every mass set to 25 u, melted the middle of the stack at 5000 K, held it at 3200 K for 4.5 ps, cooled it to 1400 K in 9 ps and then to 100 K, and relaxed it. r²SCAN at 500 eV (PAW, Γ point, dipole correction) then relaxed it for up to 12 steps, towards 0.12 eV/Å. Atoms tagged 0 stayed where the potentials put them, and those tagged 2 moved as one body. The undoped stacks' and crystalline oxides' values were calculated beforehand in the DFT code, with the same PAW files. A threshold shift is the vacuum step of a blank, which is the same stack with a layer of HfO₂, less this stack's.", "check_against_measurements": "This method missed its check: for six elements, differences between mean shifts were 0.32 V off, where 0.25 was allowed and predicting no change gives 0.44. That supports a large change's direction, and not its size. The other quantities are unchecked. No measured shift was compared for Ce. No measured shift was compared for Pb.", "limits": "There is no silicon channel, gate metal or fixed charge, and the layer was put at the interface by hand. The potentials have no explicit long-range electrostatics. PET-MAD's energies favour large dipoles more than r²SCAN's do, so it probably exaggerates differences between layers. The slab's free faces can set its gap. The melt's height is fixed by an assumed volume for each oxide, which the added thickness mostly repeats.", "note": "This is one small glass. Its step scatters from glass to glass by 0.6 to 1.2 V, depending on the layer, so only the mean of many is a prediction. A state's shares are as the DFT code divides it among the atoms, and another division would give other shares.", "zero_of_the_shifts": "The blank only adds HfO₂ to HfO₂, which should shift nothing, yet its vacuum step lies 0.26 ± 0.05 V from that of the stack with no layer, for an unknown cause. So the zero of these shifts is unsure by about that much, and those from the blank were mostly more negative than the measured ones.", "threshold_shift_of_all_cells_V": {"mean": -0.707, "standard_error": 0.065, "cells": 122, "mean_from_the_stack_with_no_layer": -0.448}, "r2SCAN": {"vacuum_step_hafnia_less_silica_eV": 0.249, "slab_gap_eV": 1.778, "highest_filled_state_shares": {"O": 0.95, "Si": 0.0, "Hf": 0.05, "Pb": 0.0, "Ce": 0.0}, "lowest_empty_state_shares": {"O": 0.04, "Si": 0.0, "Hf": 0.0, "Pb": 0.0, "Ce": 0.95}, "threshold_shift_V": -0.796, "largest_force_left_eV_per_angstrom": 0.069, "dopants": {"Ce": {"effective_coordination_number": 3.52, "oxygen_bond_angstrom": 2.139, "share_of_its_oxygens_on_Si": 0.0, "share_of_its_oxygens_on_Hf": 0.75}, "Pb": {"effective_coordination_number": 3.14, "oxygen_bond_angstrom": 2.299, "share_of_its_oxygens_on_Si": 0.59, "share_of_its_oxygens_on_Hf": 0.47}}, "Si_O_Si_bridges": 42, "oxygens_on_one_Si": 12, "O_O_bonds": 0}, "structure_from_the_learned_potentials": {"cell_angstrom": [10.5, 10.5, 30.0], "elements": "O O Si Si O O O O O Si O O O Si Si Si O O Si O Si O O Si O Si O Si O O O O O O O Si Si O Si O Si Si Si O O O Si Si O Si O O O O Si O O Si O O O O O O Si O O O O O Si O Hf O O O O Hf Hf Hf O O O O O Hf O Hf O Hf O O O O Hf Hf O O Hf O O O Hf Hf Hf O O O O Hf O O Hf O O Hf Hf O O O O O O O O Hf O Hf O O O O Hf O O O Hf Hf O Hf O O Hf O O Pb Pb Ce Pb O Pb Pb O O O O O O Ce Pb O O", "tags": "010111000101001111101011001110110110000000100001010000011011101101010011221212221111212121112222121211121222112221121122122111121112122122211212111111111111111111", "positions_angstrom": [[4.548, 9.423, 6.377], [9.828, 3.482, 9.451], [1.286, 8.733, 8.987], [0.587, 2.519, 9.858], [8.595, 3.162, 16.881], [3.779, 1.675, 11.092], [8.358, 1.677, 8.548], [8.595, 7.397, 7.841], [8.01, 4.345, 7.653], [4.369, 5.478, 10.198], [7.079, 8.586, 5.888], [0.293, 1.44, 11.017], [4.397, 6.359, 8.764], [4.321, 5.8, 7.268], [6.919, 7.628, 14.778], [3.794, 0.42, 12.188], [9.013, 8.75, 10.048], [6.204, 6.849, 13.531], [9.26, 5.899, 11.585], [0.946, 1.65, 8.53], [9.387, 7.389, 9.22], [2.76, 8.645, 8.299], [5.95, 1.432, 9.789], [7.839, 1.76, 17.064], [8.089, 6.135, 5.662], [7.242, 4.876, 6.308], [6.612, 9.253, 14.807], [4.517, 2.306, 9.819], [4.692, 0.835, 13.481], [6.336, 0.711, 5.406], [7.501, 9.339, 12.052], [2.91, 5.695, 10.88], [6.229, 2.314, 7.445], [5.632, 4.227, 13.06], [2.241, 4.206, 12.987], [0.662, 1.818, 6.919], [0.393, 9.435, 6.312], [3.767, 2.085, 8.38], [6.037, 2.273, 5.847], [2.039, 2.406, 6.343], [8.977, 3.139, 8.117], [6.831, 1.205, 8.446], [0.921, 0.046, 11.553], [0.237, 0.528, 6.013], [6.647, 10.227, 7.825], [4.456, 2.57, 5.707], [3.451, 2.866, 6.962], [8.99, 8.86, 11.688], [1.895, 8.942, 5.87], [1.782, 4.67, 11.552], [9.952, 2.892, 6.834], [6.951, 3.549, 5.336], [3.434, 4.455, 7.244], [9.718, 8.455, 5.719], [8.378, 7.651, 6.254], [4.742, 3.912, 9.953], [1.725, 3.527, 10.373], [3.227, 8.516, 6.725], [10.136, 9.856, 12.289], [0.218, 5.215, 11.731], [2.182, 0.259, 12.535], [3.613, 6.975, 6.398], [6.789, 1.366, 15.88], [5.586, 6.097, 11.134], [6.135, 9.835, 6.327], [8.85, 6.106, 10.029], [0.512, 7.299, 9.163], [7.96, 5.22, 12.29], [0.296, 9.447, 7.925], [5.799, 5.492, 6.702], [6.34, 5.543, 12.556], [1.385, 9.559, 10.349], [1.41, 0.126, 23.134], [5.245, 8.88, 22.655], [6.312, 7.191, 21.102], [0.042, 0.129, 24.607], [7.418, 5.27, 18.973], [9.247, 1.875, 24.235], [1.409, 7.126, 23.133], [9.247, 8.874, 24.237], [8.774, 0.49, 17.374], [3.88, 5.543, 15.733], [1.846, 0.372, 21.099], [9.051, 3.111, 20.275], [5.29, 7.128, 24.613], [5.414, 10.256, 16.275], [8.102, 0.125, 24.663], [2.03, 5.255, 20.147], [2.522, 1.876, 22.851], [7.558, 7.005, 17.884], [1.458, 3.475, 21.002], [2.226, 5.908, 18.19], [0.042, 7.128, 24.608], [8.102, 3.626, 24.662], [3.994, 8.874, 24.238], [6.658, 7.126, 23.139], [9.252, 8.312, 17.329], [10.495, 5.381, 22.65], [0.287, 1.895, 20.257], [7.77, 1.876, 22.851], [10.468, 8.224, 19.602], [0.688, 0.146, 19.005], [5.815, 5.431, 20.347], [1.41, 3.626, 23.134], [1.761, 8.968, 20.175], [8.101, 7.125, 24.664], [5.29, 0.127, 24.612], [7.771, 5.377, 22.85], [5.793, 9.683, 18.055], [3.95, 0.909, 21.026], [7.772, 8.875, 22.851], [5.29, 3.627, 24.613], [3.994, 5.375, 24.239], [6.905, 2.003, 18.472], [6.459, 3.565, 21.011], [3.995, 1.874, 24.24], [5.761, 8.798, 19.914], [3.812, 1.896, 19.467], [10.495, 8.88, 22.651], [5.244, 5.38, 22.656], [1.981, 7.103, 20.966], [0.042, 3.627, 24.606], [2.849, 3.626, 24.662], [5.45, 7.029, 18.765], [3.763, 9.155, 16.113], [7.435, 1.9, 20.402], [1.094, 0.257, 15.834], [6.659, 0.125, 23.14], [3.833, 9.554, 20.177], [2.115, 8.516, 18.216], [8.994, 0.588, 20.381], [2.85, 0.125, 24.662], [0.44, 7.02, 17.961], [10.495, 1.88, 22.649], [2.523, 8.876, 22.847], [9.266, 5.815, 17.234], [9.246, 5.375, 24.236], [6.658, 3.626, 23.139], [5.243, 1.881, 22.655], [9.361, 4.146, 18.536], [0.43, 2.85, 18.545], [2.849, 7.125, 24.661], [9.282, 9.725, 18.864], [2.522, 5.376, 22.849], [4.146, 1.301, 16.704], [5.909, 8.661, 10.446], [3.888, 3.591, 14.301], [3.736, 7.05, 16.918], [10.017, 9.091, 15.245], [7.706, 8.486, 19.321], [6.931, 0.8, 13.426], [4.788, 3.104, 17.878], [6.13, 0.282, 20.895], [9.439, 7.391, 12.226], [4.34, 9.582, 11.506], [0.098, 5.514, 19.375], [8.483, 7.249, 14.773], [3.996, 4.846, 19.953], [2.291, 0.223, 17.28], [9.987, 5.592, 15.041], [6.355, 7.136, 16.253], [0.823, 7.205, 15.921]]}, "structure_after_r2SCAN": {"cell_angstrom": [10.5, 10.5, 30.0], "elements": "O O Si Si O O O O O Si O O O Si Si Si O O Si O Si O O Si O Si O Si O O O O O O O Si Si O Si O Si Si Si O O O Si Si O Si O O O O Si O O Si O O O O O O Si O O O O O Si O Hf O O O O Hf Hf Hf O O O O O Hf O Hf O Hf O O O O Hf Hf O O Hf O O O Hf Hf Hf O O O O Hf O O Hf O O Hf Hf O O O O O O O O Hf O Hf O O O O Hf O O O Hf Hf O Hf O O Hf O O Pb Pb Ce Pb O Pb Pb O O O O O O Ce Pb O O", "tags": "010111000101001111101011001110110110000000100001010000011011101101010011221212221111212121112222121211121222112221121122122111121112122122211212111111111111111111", "positions_angstrom": [[4.548, 9.423, 6.377], [9.824, 3.476, 9.449], [1.286, 8.733, 8.987], [0.577, 2.508, 9.863], [8.311, 3.025, 16.944], [3.758, 1.643, 11.079], [8.358, 1.677, 8.548], [8.595, 7.397, 7.841], [8.01, 4.345, 7.653], [4.33, 5.466, 10.19], [7.079, 8.586, 5.888], [0.269, 1.423, 11.01], [4.397, 6.359, 8.764], [4.321, 5.8, 7.268], [6.709, 7.494, 14.824], [3.762, 0.384, 12.175], [8.997, 8.738, 10.064], [6.008, 6.777, 13.537], [9.221, 5.885, 11.599], [0.946, 1.65, 8.53], [9.38, 7.385, 9.233], [2.76, 8.645, 8.299], [5.944, 1.438, 9.781], [7.567, 1.621, 17.137], [8.089, 6.135, 5.662], [7.242, 4.876, 6.308], [6.416, 9.121, 14.862], [4.506, 2.294, 9.826], [4.636, 0.776, 13.48], [6.336, 0.711, 5.406], [7.474, 9.278, 12.083], [2.865, 5.687, 10.85], [6.229, 2.314, 7.445], [5.581, 4.156, 13.021], [2.223, 4.221, 12.982], [0.662, 1.818, 6.919], [0.393, 9.435, 6.312], [3.767, 2.085, 8.38], [6.037, 2.273, 5.847], [2.039, 2.406, 6.343], [8.977, 3.139, 8.117], [6.831, 1.205, 8.446], [0.892, 0.03, 11.557], [0.237, 0.528, 6.013], [6.647, 10.227, 7.825], [4.456, 2.57, 5.707], [3.451, 2.866, 6.962], [8.968, 8.838, 11.709], [1.895, 8.942, 5.87], [1.746, 4.666, 11.552], [9.952, 2.892, 6.834], [6.951, 3.549, 5.336], [3.434, 4.455, 7.244], [9.718, 8.455, 5.719], [8.378, 7.651, 6.254], [4.72, 3.902, 9.952], [1.712, 3.51, 10.382], [3.227, 8.516, 6.725], [10.111, 9.84, 12.29], [0.168, 5.176, 11.72], [2.154, 0.24, 12.531], [3.613, 6.975, 6.398], [6.51, 1.235, 15.95], [5.538, 6.078, 11.127], [6.135, 9.835, 6.327], [8.833, 6.105, 10.035], [0.512, 7.299, 9.163], [7.888, 5.243, 12.28], [0.296, 9.447, 7.925], [5.799, 5.492, 6.702], [6.258, 5.499, 12.551], [1.375, 9.563, 10.343], [1.117, -0.04, 23.183], [4.952, 8.714, 22.704], [6.036, 7.027, 21.148], [-0.252, -0.036, 24.656], [7.156, 5.132, 19.053], [8.954, 1.71, 24.284], [1.116, 6.96, 23.182], [8.954, 8.708, 24.286], [8.503, 0.345, 17.413], [3.696, 5.369, 15.787], [1.558, 0.214, 21.146], [8.769, 2.955, 20.344], [4.997, 6.963, 24.662], [5.157, 10.09, 16.325], [7.809, -0.04, 24.712], [1.749, 5.087, 20.186], [2.229, 1.71, 22.9], [7.283, 6.868, 17.959], [1.195, 3.31, 21.047], [1.942, 5.729, 18.205], [-0.251, 6.963, 24.657], [7.808, 3.46, 24.711], [3.701, 8.708, 24.287], [6.365, 6.96, 23.188], [8.962, 8.175, 17.37], [10.202, 5.216, 22.699], [0.016, 1.74, 20.297], [7.477, 1.71, 22.9], [10.195, 8.075, 19.628], [0.44, -0.023, 19.034], [5.546, 5.263, 20.409], [1.116, 3.46, 23.183], [1.489, 8.803, 20.249], [7.808, 6.959, 24.713], [4.997, -0.038, 24.661], [7.478, 5.211, 22.899], [5.471, 9.515, 18.105], [3.662, 0.751, 21.095], [7.479, 8.709, 22.9], [4.997, 3.462, 24.662], [3.701, 5.209, 24.288], [6.639, 1.844, 18.541], [6.17, 3.398, 21.058], [3.702, 1.709, 24.289], [5.484, 8.646, 20.002], [3.541, 1.74, 19.543], [10.202, 8.714, 22.7], [4.951, 5.215, 22.705], [1.687, 6.928, 21.004], [-0.252, 3.461, 24.655], [2.556, 3.461, 24.711], [5.206, 6.882, 18.805], [3.527, 8.962, 16.154], [7.165, 1.737, 20.479], [0.795, 0.038, 15.891], [6.366, -0.041, 23.189], [3.543, 9.396, 20.222], [1.876, 8.318, 18.289], [8.724, 0.433, 20.421], [2.557, -0.04, 24.711], [0.175, 6.869, 18.012], [10.202, 1.715, 22.698], [2.23, 8.71, 22.896], [8.986, 5.671, 17.292], [8.953, 5.21, 24.285], [6.365, 3.46, 23.188], [4.95, 1.715, 22.704], [9.064, 4.005, 18.615], [0.127, 2.704, 18.601], [2.556, 6.96, 24.71], [9.013, 9.582, 18.915], [2.229, 5.21, 22.898], [3.859, 1.107, 16.749], [5.902, 8.615, 10.489], [3.837, 3.544, 14.304], [3.53, 6.851, 17.034], [9.71, 8.967, 15.294], [7.417, 8.374, 19.374], [6.857, 0.677, 13.592], [4.512, 2.921, 17.929], [5.848, 0.115, 20.947], [9.427, 7.371, 12.242], [4.297, 9.552, 11.469], [-0.172, 5.364, 19.42], [8.257, 7.076, 14.779], [3.724, 4.727, 19.963], [2.038, -0.041, 17.31], [9.742, 5.437, 15.119], [6.128, 6.991, 16.284], [0.533, 7.084, 15.975]]}, "run_times": ["melt and quench of 2 cells with the learned potential PET-MAD, 64 runs (162 atoms): 2,190 to 7,304 s each on 4 vCPUs (AMD EPYC, Intel Xeon).", "r²SCAN relaxation, 128 runs (162 atoms): 320 to 14,587 s each on 16 vCPUs (AMD EPYC, Intel Xeon).", "HSE06 single point, 3 runs (162 atoms): 591 to 923 s each on 16 vCPUs (AMD EPYC)."]}